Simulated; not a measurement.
{"formula": "Ru5Ir7", "space_group": "Cm", "property": "plasma frequency and Fermi velocity", "method": {"name": "r²SCAN", "program": "The DFT code and BoltzTraP2 26.3.1", "known_error": "In our tests on 28 metals, its plasma frequencies missed the measured ones by 13% in the median and were mostly too high, most of all in the magnets Fe and FeSn, at 1.7 and 2.6 times the measured."}, "notes": ["The sums over the Fermi surface are at 300 K, without spin–orbit coupling. The plasma frequency is Drude's, unscreened. All electrons are taken to have one mean free path λ, which isn't calculated. Correlations that make electrons heavier are left out."], "caution": "Some of these results are doubtful; see the notes after them.", "values": {"plasma_frequency_eV": 7.68, "rms_fermi_velocity_1e5_m_per_s": 6.09, "resistivity_times_mean_free_path_1e-16_ohm_m2": 5.54, "lowest_plasma_frequency_eV": 7.37, "highest_plasma_frequency_eV": 8.05, "resistivity_times_mean_free_path_along_best_axis_1e-16_ohm_m2": 5.19, "resistivity_times_mean_free_path_along_worst_axis_1e-16_ohm_m2": 5.89}, "structure": {"cell": {"a": 11.45, "b": 3.815, "c": 8.541, "beta": 116.53}, "sites": [["Ru", "2a", 0, 0, 0], ["Ru", "2a", 0.0819, 0, 0.7535], ["Ru", "2a", 0.169, 0, 0.5045], ["Ru", "2a", 0.4182, 0, 0.7535], ["Ru", "2a", 0.8333, 0, 0.5049], ["Ir", "2a", 0.2506, 0, 0.2564], ["Ir", "2a", 0.3352, 0, 0.0024], ["Ir", "2a", 0.5008, 0, 0.5057], ["Ir", "2a", 0.5847, 0, 0.254], ["Ir", "2a", 0.6641, 0, 0.0009], ["Ir", "2a", 0.7507, 0, 0.7516], ["Ir", "2a", 0.9176, 0, 0.2534]], "relaxed_in": "r²SCAN", "starting_structure": "a calculated one from the Alexandria database"}, "ground_state": {"method": "r²SCAN", "program": "dft", "energy_above_hull_meV_per_atom": 22, "magnetic_order": "none"}, "notes_on_the_results": {"notes": ["The plasma frequency is 8.05 eV at 20° from [101], 7.61 along b and 7.37 along [10−1], with a root mean square of 7.68. On their own k-mesh, these sums have 0.85 states per eV and atom at the Fermi level.", "The resistivity times λ is 5.19 × 10⁻¹⁶ Ω m² at 20° from [101], 5.58 along b and 5.89 along [10−1], with a harmonic mean of 5.54.", "A check of the slopes at some points suggests that the interpolation makes the plasma frequency about 4% too low."]}, "run_times": {"this_property": ["r²SCAN single point with band energies, 37 runs (12 atoms, 288 k-points): from 25 s (bands at 134 k-points) to 3.6 min (bands at 857 k-points) on 16 vCPUs, summing to 40 min.", "BoltzTraP2, band interpolation and Boltzmann transport, 4 runs (12 atoms): from 6 s (12 bands, 134 irreducible k-points) to 41 s (13 bands, 2,378 irreducible k-points) on 4 vCPUs (AMD EPYC), summing to 70 s.", "BoltzTraP2, band interpolation and Boltzmann transport, 2 runs (12 atoms, 13 bands): 2.9 min (6,860 irreducible k-points) and 13 min (15,062 irreducible k-points) on 32 vCPUs.", "Together these used 19 vCPU-hours."]}}